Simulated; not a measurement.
{"series": "Ions by the loss of X from Rh(CO)3X, in the gas", "what_changes": "the ligand X", "about": "These values are gathered from the members' own records, and the series may have further members that aren't given here. A pair of members is compared in the methods that have both. The methods disagree on it if two put it in opposite orders, each by more than any stated margin, and it's otherwise too close to tell if one is within that margin. Signs are counted likewise. A percentage is null where the mean size is within the margin. Agreement between methods doesn't show that they're right.", "quantities": [{"quantity": "the threshold at 0 K of dissociative attachment, with the electron on what is lost, in eV", "methods_and_checks": ["A threshold is the least energy that an electron has to bring for the parts at rest, with no barrier or resonance calculated, and a negative one means that the step gives out energy. Single points in PySCF, in a triple-zeta basis with diffuse functions (quadruple zeta for CCSD(T)), on ωB97X-D3(BJ) structures, with a shared spin–orbit shift and, unless the value is vertical, zero-point energy. A member may never have been made. Each ion has the lowest form that any start reached. Other isomers weren't searched for, and may lie lower. Thresholds of attachment aren't checked against measurements."], "members": [{"member": "e⁻ + Rh(allyl)(CO)3 → Rh(CO)3 + allyl⁻ (X = allyl, allyl)", "ωB97M-V": 1.82, "PBE0-D3(BJ)": 1.81, "r²SCAN-D4": 1.86, "B2GP-PLYP-D3(BJ)": 2.18}, {"member": "e⁻ + RhH(CO)3 → Rh(CO)3 + H⁻ (X = H)", "ωB97M-V": 2.3, "PBE0-D3(BJ)": 2.33, "r²SCAN-D4": 2.28, "B2GP-PLYP-D3(BJ)": 2.45, "CCSD(T)": 2.36}, {"member": "e⁻ + RhMe(CO)3 → Rh(CO)3 + CH3⁻ (X = Me)", "ωB97M-V": 2.36, "PBE0-D3(BJ)": 2.38, "r²SCAN-D4": 2.34, "B2GP-PLYP-D3(BJ)": 2.45, "CCSD(T)": 2.43}, {"member": "e⁻ + Rh(SiH3)(CO)3 → Rh(CO)3 + SiH3⁻ (X = SiH3, silyl)", "ωB97M-V": 1.47, "PBE0-D3(BJ)": 1.47, "r²SCAN-D4": 1.43, "B2GP-PLYP-D3(BJ)": 1.71, "CCSD(T)": 1.55}, {"member": "e⁻ + RhF(CO)3 → Rh(CO)3 + F⁻ (X = F)", "ωB97M-V": 0.99, "PBE0-D3(BJ)": 0.92, "r²SCAN-D4": 1.03, "B2GP-PLYP-D3(BJ)": 0.84, "CCSD(T)": 1.02}, {"member": "e⁻ + RhCl(CO)3 → Rh(CO)3 + Cl⁻ (X = Cl)", "ωB97M-V": 0.12, "PBE0-D3(BJ)": 0.09, "r²SCAN-D4": 0.07, "B2GP-PLYP-D3(BJ)": 0.08, "CCSD(T)": 0.19}, {"member": "e⁻ + RhBr(CO)3 → Rh(CO)3 + Br⁻ (X = Br)", "ωB97M-V": -0.06, "PBE0-D3(BJ)": -0.08, "r²SCAN-D4": -0.11, "B2GP-PLYP-D3(BJ)": -0.05, "CCSD(T)": 0.0}, {"member": "e⁻ + RhI(CO)3 → Rh(CO)3 + I⁻ (X = I)", "ωB97M-V": -0.25, "PBE0-D3(BJ)": -0.24, "r²SCAN-D4": -0.3, "B2GP-PLYP-D3(BJ)": -0.16, "CCSD(T)": -0.18}], "agreement": {"margin": 0.05, "all methods": {"on_each_member's_sign": {"agree": 7, "disagree": 0, "too_close_to_tell": 1}, "on_each_pair's_order": {"agree": 27, "disagree": 0, "too_close_to_tell": 1}}, "PBE0-D3(BJ) against ωB97M-V": {"on_each_member's_sign": {"agree": 8, "disagree": 0}, "on_each_pair's_order": {"agree": 27, "disagree": 0, "too_close_to_tell": 1}, "mean_difference": -0.00875, "mean_absolute_difference_as_percent_of_the_mean_size": 2.0, "mean_absolute_difference_in_changes_between_members_as_percent_of_their_mean_size": 2.9}, "r²SCAN-D4 against ωB97M-V": {"on_each_member's_sign": {"agree": 8, "disagree": 0}, "on_each_pair's_order": {"agree": 28, "disagree": 0}, "mean_difference": -0.0187, "mean_absolute_difference_as_percent_of_the_mean_size": 3.3, "mean_absolute_difference_in_changes_between_members_as_percent_of_their_mean_size": 3.3}, "B2GP-PLYP-D3(BJ) against ωB97M-V": {"on_each_member's_sign": {"agree": 7, "disagree": 0, "too_close_to_tell": 1}, "on_each_pair's_order": {"agree": 27, "disagree": 0, "too_close_to_tell": 1}, "mean_difference": 0.0938, "mean_absolute_difference_as_percent_of_the_mean_size": 12.1, "mean_absolute_difference_in_changes_between_members_as_percent_of_their_mean_size": 15.1}, "CCSD(T) against ωB97M-V": {"on_each_member's_sign": {"agree": 6, "disagree": 0, "too_close_to_tell": 1}, "on_each_pair's_order": {"agree": 21, "disagree": 0}, "mean_difference": 0.0629, "mean_absolute_difference_as_percent_of_the_mean_size": 5.8, "mean_absolute_difference_in_changes_between_members_as_percent_of_their_mean_size": 1.3}}}, {"quantity": "the threshold at 0 K of dissociative ionisation, in eV", "methods_and_checks": ["A threshold is the least energy that an electron has to bring for the parts at rest, with no barrier or resonance calculated, and a negative one means that the step gives out energy. Single points in PySCF, in a triple-zeta basis with diffuse functions (quadruple zeta for CCSD(T)), on ωB97X-D3(BJ) structures, with a shared spin–orbit shift and, unless the value is vertical, zero-point energy. A member may never have been made. Each ion has the lowest form that any start reached. Other isomers weren't searched for, and may lie lower. The check that follows covers only the members that are marked as within it. On 16 measured thresholds of dissociative ionisation (of halomethanes, three hydrides and three carbonyls), ωB97M-V is off by a mean of 0.25 eV (2.1%), which passes the limit of 3% that was set beforehand, as do its trends."], "members": [{"member": "e⁻ + Rh(allyl)(CO)3 → Rh(CO)3⁺ + allyl + 2 e⁻ (X = allyl, allyl)", "ωB97M-V": 9.58, "PBE0-D3(BJ)": 9.72, "r²SCAN-D4": 9.92, "B2GP-PLYP-D3(BJ)": 10.27}, {"member": "e⁻ + RhH(CO)3 → Rh(CO)3⁺ + H + 2 e⁻ (X = H)", "ωB97M-V": 10.33, "PBE0-D3(BJ)": 10.43, "r²SCAN-D4": 10.68, "B2GP-PLYP-D3(BJ)": 10.58, "CCSD(T)": 10.48}, {"member": "e⁻ + RhMe(CO)3 → Rh(CO)3⁺ + CH3 + 2 e⁻ (X = Me)", "ωB97M-V": 9.69, "PBE0-D3(BJ)": 9.83, "r²SCAN-D4": 9.93, "B2GP-PLYP-D3(BJ)": 10.02, "CCSD(T)": 9.89}, {"member": "e⁻ + Rh(SiH3)(CO)3 → Rh(CO)3⁺ + SiH3 + 2 e⁻ (X = SiH3, silyl)", "ωB97M-V": 10.19, "PBE0-D3(BJ)": 10.3, "r²SCAN-D4": 10.43, "B2GP-PLYP-D3(BJ)": 10.57, "CCSD(T)": 10.33}, {"member": "e⁻ + RhF(CO)3 → Rh(CO)3⁺ + F + 2 e⁻ (X = F)", "ωB97M-V": 11.6, "PBE0-D3(BJ)": 11.65, "r²SCAN-D4": 12.03, "B2GP-PLYP-D3(BJ)": 11.81, "CCSD(T)": 11.77}, {"member": "e⁻ + RhCl(CO)3 → Rh(CO)3⁺ + Cl + 2 e⁻ (X = Cl)", "ωB97M-V": 10.98, "PBE0-D3(BJ)": 11.12, "r²SCAN-D4": 11.37, "B2GP-PLYP-D3(BJ)": 11.21, "CCSD(T)": 11.12}, {"member": "e⁻ + RhBr(CO)3 → Rh(CO)3⁺ + Br + 2 e⁻ (X = Br)", "ωB97M-V": 10.44, "PBE0-D3(BJ)": 10.7, "r²SCAN-D4": 10.94, "B2GP-PLYP-D3(BJ)": 10.8, "CCSD(T)": 10.67}, {"member": "e⁻ + RhI(CO)3 → Rh(CO)3⁺ + I + 2 e⁻ (X = I)", "ωB97M-V": 9.94, "PBE0-D3(BJ)": 10.24, "r²SCAN-D4": 10.42, "B2GP-PLYP-D3(BJ)": 10.37, "CCSD(T)": 10.16}], "agreement": {"margin": 0.05, "all methods": {"on_each_member's_sign": {"agree": 8, "disagree": 0}, "on_each_pair's_order": {"agree": 25, "disagree": 1, "too_close_to_tell": 2}}, "PBE0-D3(BJ) against ωB97M-V": {"on_each_member's_sign": {"agree": 8, "disagree": 0}, "on_each_pair's_order": {"agree": 28, "disagree": 0}, "mean_difference": 0.155, "mean_absolute_difference_as_percent_of_the_mean_size": 1.5, "mean_absolute_difference_in_changes_between_members_as_percent_of_their_mean_size": 11.9}, "r²SCAN-D4 against ωB97M-V": {"on_each_member's_sign": {"agree": 8, "disagree": 0}, "on_each_pair's_order": {"agree": 26, "disagree": 0, "too_close_to_tell": 2}, "mean_difference": 0.371, "mean_absolute_difference_as_percent_of_the_mean_size": 3.6, "mean_absolute_difference_in_changes_between_members_as_percent_of_their_mean_size": 15.0}, "B2GP-PLYP-D3(BJ) against ωB97M-V": {"on_each_member's_sign": {"agree": 8, "disagree": 0}, "on_each_pair's_order": {"agree": 26, "disagree": 1, "too_close_to_tell": 1}, "mean_difference": 0.36, "mean_absolute_difference_as_percent_of_the_mean_size": 3.5, "mean_absolute_difference_in_changes_between_members_as_percent_of_their_mean_size": 21.5}, "CCSD(T) against ωB97M-V": {"on_each_member's_sign": {"agree": 7, "disagree": 0}, "on_each_pair's_order": {"agree": 21, "disagree": 0}, "mean_difference": 0.179, "mean_absolute_difference_as_percent_of_the_mean_size": 1.7, "mean_absolute_difference_in_changes_between_members_as_percent_of_their_mean_size": 6.0}}}, {"quantity": "the threshold at 0 K of dissociative attachment, with the electron on what remains, in eV", "methods_and_checks": ["A threshold is the least energy that an electron has to bring for the parts at rest, with no barrier or resonance calculated, and a negative one means that the step gives out energy. Single points in PySCF, in a triple-zeta basis with diffuse functions (quadruple zeta for CCSD(T)), on ωB97X-D3(BJ) structures, with a shared spin–orbit shift and, unless the value is vertical, zero-point energy. A member may never have been made. Each ion has the lowest form that any start reached. Other isomers weren't searched for, and may lie lower. Thresholds of attachment aren't checked against measurements."], "members": [{"member": "e⁻ + Rh(allyl)(CO)3 → Rh(CO)3⁻ + allyl (X = allyl, allyl)", "ωB97M-V": 0.15, "PBE0-D3(BJ)": -0.11, "r²SCAN-D4": -0.33, "B2GP-PLYP-D3(BJ)": -0.05}, {"member": "e⁻ + RhH(CO)3 → Rh(CO)3⁻ + H (X = H)", "ωB97M-V": 0.91, "PBE0-D3(BJ)": 0.6, "r²SCAN-D4": 0.44, "B2GP-PLYP-D3(BJ)": 0.26, "CCSD(T)": 0.69}, {"member": "e⁻ + RhMe(CO)3 → Rh(CO)3⁻ + CH3 (X = Me)", "ωB97M-V": 0.26, "PBE0-D3(BJ)": 0.0, "r²SCAN-D4": -0.32, "B2GP-PLYP-D3(BJ)": -0.3, "CCSD(T)": 0.1}, {"member": "e⁻ + Rh(SiH3)(CO)3 → Rh(CO)3⁻ + SiH3 (X = SiH3, silyl)", "ωB97M-V": 0.76, "PBE0-D3(BJ)": 0.47, "r²SCAN-D4": 0.18, "B2GP-PLYP-D3(BJ)": 0.26, "CCSD(T)": 0.54}, {"member": "e⁻ + RhF(CO)3 → Rh(CO)3⁻ + F (X = F)", "ωB97M-V": 2.17, "PBE0-D3(BJ)": 1.82, "r²SCAN-D4": 1.79, "B2GP-PLYP-D3(BJ)": 1.49, "CCSD(T)": 1.98}, {"member": "e⁻ + RhCl(CO)3 → Rh(CO)3⁻ + Cl (X = Cl)", "ωB97M-V": 1.55, "PBE0-D3(BJ)": 1.29, "r²SCAN-D4": 1.12, "B2GP-PLYP-D3(BJ)": 0.89, "CCSD(T)": 1.32}, {"member": "e⁻ + RhBr(CO)3 → Rh(CO)3⁻ + Br (X = Br)", "ωB97M-V": 1.02, "PBE0-D3(BJ)": 0.87, "r²SCAN-D4": 0.69, "B2GP-PLYP-D3(BJ)": 0.48, "CCSD(T)": 0.88}, {"member": "e⁻ + RhI(CO)3 → Rh(CO)3⁻ + I (X = I)", "ωB97M-V": 0.52, "PBE0-D3(BJ)": 0.41, "r²SCAN-D4": 0.18, "B2GP-PLYP-D3(BJ)": 0.05, "CCSD(T)": 0.37}], "agreement": {"margin": 0.05, "all methods": {"on_each_member's_sign": {"agree": 5, "disagree": 2, "too_close_to_tell": 1}, "on_each_pair's_order": {"agree": 25, "disagree": 1, "too_close_to_tell": 2}}, "PBE0-D3(BJ) against ωB97M-V": {"on_each_member's_sign": {"agree": 6, "disagree": 1, "too_close_to_tell": 1}, "on_each_pair's_order": {"agree": 28, "disagree": 0}, "mean_difference": -0.249, "mean_absolute_difference_as_percent_of_the_mean_size": 27.1, "mean_absolute_difference_in_changes_between_members_as_percent_of_their_mean_size": 11.6}, "r²SCAN-D4 against ωB97M-V": {"on_each_member's_sign": {"agree": 6, "disagree": 2}, "on_each_pair's_order": {"agree": 26, "disagree": 0, "too_close_to_tell": 2}, "mean_difference": -0.449, "mean_absolute_difference_as_percent_of_the_mean_size": 48.9, "mean_absolute_difference_in_changes_between_members_as_percent_of_their_mean_size": 14.8}, "B2GP-PLYP-D3(BJ) against ωB97M-V": {"on_each_member's_sign": {"agree": 5, "disagree": 1, "too_close_to_tell": 2}, "on_each_pair's_order": {"agree": 26, "disagree": 1, "too_close_to_tell": 1}, "mean_difference": -0.532, "mean_absolute_difference_as_percent_of_the_mean_size": 58.0, "mean_absolute_difference_in_changes_between_members_as_percent_of_their_mean_size": 21.5}, "CCSD(T) against ωB97M-V": {"on_each_member's_sign": {"agree": 7, "disagree": 0}, "on_each_pair's_order": {"agree": 21, "disagree": 0}, "mean_difference": -0.187, "mean_absolute_difference_as_percent_of_the_mean_size": 18.2, "mean_absolute_difference_in_changes_between_members_as_percent_of_their_mean_size": 5.8}}}]}